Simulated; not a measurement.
{"formula": "ErVO4", "space_group": "I4_1/amd", "property": "the elastic constants, and the bulk, shear and Young's moduli", "method": {"name": "small strains, starting from the crystal as relaxed in r²SCAN", "program": "our DFT code", "run_in": "r²SCAN", "as_run": ["Our DFT code strained the relaxed crystal, in r²SCAN."], "in_general": "The cell is strained slightly along each independent direction, its atoms are relaxed, and the elastic constants are read from the stresses, in the ground state's own method and magnetic order. The moduli are Hill's means for a dense polycrystal at 0 K. They say how a perfect crystal gives at first, and nothing of when it yields or breaks. Our DFT code, VASP or ABINIT gives the forces and stresses, and our own scripts fit the constants to them. Outside our DFT code they also relax the atoms, and they correct VASP's stress for its cutoff.", "caveats": ["Our PAW files hold the 4f electrons of Er in the core, as those of a trivalent ion, so its 4f moments and levels are left out unless a method treats that shell by name."]}, "notes": ["Our DFT code strained the relaxed crystal, in r²SCAN."], "caution": "Some of these results are doubtful; see the notes after them.", "values": {"bulk_modulus_in_GPa": 150, "shear_modulus_in_GPa": 57, "Young's_modulus_in_GPa": 153}, "structure": {"origin_choice": 2, "cell": {"a": 7.06, "c": 6.233}, "sites": [["Er", "4a", 0, 0.75, 0.125], ["V", "4b", 0, 0.25, 0.375], ["O", "16h", 0, 0.0646, 0.1996]], "relaxed_in": "r²SCAN", "starting_structure": "a measured one from the Crystallography Open Database"}, "notes_on_the_results": {"notes": ["Elastic constants in GPa (atoms relaxed under strains of about 1%, x along a and y in the plane of a and b): C₁₁ = 274, C₁₂ = 54.9, C₁₃ = 93.5, C₃₃ = 336, C₄₄ = 51.3, C₆₆ = 21.0.", "A polycrystal, by Hill's mean: bulk modulus 150 GPa, shear modulus 57.5 GPa, Young's modulus 153 GPa, Poisson's ratio 0.33. The crystal is so anisotropic that the mean is only a rough guide, since Reuss's and Voigt's bounds put the shear modulus between 47.4 and 67.5 GPa."]}, "run_times": {"this_calculation": ["Our DFT code, r²SCAN relaxation in a fixed cell for the elastic constants, 3 runs (12 atoms, 5×5×5 k-mesh): from 20 s to 28 s (both of those: 5 steps) on 4 vCPUs (Intel Xeon), summing to 68 s.", "Our DFT code, r²SCAN relaxation in a fixed cell for the elastic constants (12 atoms, 5×5×5 k-mesh, 4 steps): 7 s on 16 vCPUs (AMD EPYC).", "Together these used 6.4 vCPU-minutes."]}}